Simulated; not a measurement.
{"formula": "Y3FeGa3Ge2", "space_group": "P-62m", "property": "surface energy and work function", "of": {"face": "(0 0 0 1)", "terminations": ["Ga3Ge2, with Y3Fe at 2.07 Å beneath it as cut", "Y3Fe, with Ga3Ge2 at 2.07 Å beneath it as cut"]}, "method": {"name": "r²SCAN on a slab", "program": "dft", "known_error": "In our r²SCAN tests on four faces of Fe and Ni, work functions were 0.25 to 1.0 eV too low, and Fe's mean surface energy matched measurement; other magnets' are untested."}, "notes": ["The slab was started in the crystal's magnetic order, and no other was tried at the face.", "The surface stress is rough: in our test on one face of a metal, it went from 0.8 to 1.9 N/m with the mesh and the thickness.", "The moments are sizes, for each element's outermost atoms, however deep those lie. Each is within a sphere whose radius is about 0.4 of its atom's shortest bond, so a change in that bond at the face changes the value by that alone.", "The cut breaks 21.3 Y–Ga (3.21 to 3.30 Å), 14.2 Y–Ge (2.96 Å) and 7.1 Fe–Ga (2.60 Å) bonds per nm², for the two new faces together.", "The slab's two sides differ, so its energy and stress are their means, and any pair of numbers is in the order of the terminations.", "The slab is bare and stoichiometric. A learned potential (PET-OMat) chose its cut and starting positions, from which r²SCAN relaxed it, with its middle held. A reconstruction may have been missed, and no other thickness was tried.", "The remaining notes are on the crystal's structure and ground state.", "r²SCAN puts the magnetic metals Cr, Fe and Co too low in energy beside many of their compounds, so one that has been made can seem unstable, most of all where that element is among its competing phases.", "r²SCAN can give a metal moments that are too large, or that the real one lacks, and can choose the wrong order."], "caution": "Some of these results are doubtful; see the notes after them.", "values": {"mean_surface_energy_J_per_m2": 1.77, "work_function_eV": [4.76, 3.63], "mean_tensile_surface_stress_averaged_over_directions_N_per_m": 0.5, "outer_atoms_move_out_from_slab_middle_A": [{"Ga": -0.28, "Ge": 0.17}, {"Y": 0.01, "Fe": -0.4}], "moment_within_spheres_of_topmost_atoms_μB": [{"Fe": 1.87}, {"Fe": 2.63}], "their_moment_within_spheres_in_the_crystal_μB": [{"Fe": 2.14}, {"Fe": 2.14}]}, "structure": {"cell": {"a": 6.99, "c": 4.133}, "sites": [["Y", "3f", 0.4054, 0, 0], ["Fe", "1a", 0, 0, 0], ["Ga", "3g", 0.7743, 0, 0.5], ["Ge", "2d", "1/3", "2/3", 0.5]], "relaxed_in": "r²SCAN", "starting_structure": "a calculated one from the Alexandria database", "slab": {"atoms": 36, "thickness_A": 16.5, "surface_cell": {"a": 6.99, "b": 6.99, "gamma": 120.0}}}, "ground_state": {"method": "r²SCAN", "program": "dft", "energy_above_hull_meV_per_atom": 60, "magnetic_order": "antiferromagnetic"}, "notes_on_the_results": {"notes": ["Those differ slightly, which adds to the error of any difference between the runs, and can by itself fail a check.", "The remaining notes are on the crystal's structure and ground state.", "Against the structure on which the magnetic orders were first compared, the lowest one's relaxation shifts atoms by up to 0.04 Å."]}, "run_times": {"this_property": ["The learned potential PET-OMat, first guess at the structure, which DFT may not use (18 atoms): 10 s on 4 vCPUs (AMD EPYC).", "The learned potential PET-OMat, screening and relaxations of candidate slabs, 4 runs: from 26 s (at most 96 atoms, 1 face) to 1.8 min (at most 155 atoms, 4 faces) on 16 vCPUs, summing to 4.1 min.", "r²SCAN relaxation in a fixed cell, 3 runs (spin-polarised, cell with vacuum): from 89 s (36 atoms, 30 k-points, 6 steps) to 4.0 min (36 atoms, 36 k-points, 7 steps) on 16 vCPUs (Intel Xeon), summing to 8.6 min.", "r²SCAN single point, 5 runs (spin-polarised): from 2.0 min (36 atoms, 56 k-points, cell with vacuum) to 5.8 min (54 atoms, 35 k-points, cell with vacuum) on 16 vCPUs (Intel Xeon), summing to 22 min.", "r²SCAN single point (18 atoms, 8×8×8 k-mesh, spin-polarised): 1.7 min on 16 vCPUs (Intel Xeon).", "Together these used 9.7 vCPU-hours.", "These runs were for 3 cuts of its faces together."]}}